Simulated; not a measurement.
{"formula": "Ag2CoScF7", "space_group": "Imma", "property": "altermagnetism and spin splitting", "method": {"name": "r²SCAN+U (U = 2.3 eV on Co)", "program": "dft", "known_error": "Its classing of a given order agreed with a second analysis for all 137 antiferromagnets in our tests, and r²SCAN overstated the largest splitting by 40% in the one metal that we set against photoemission (Yang et al., arXiv:2405.12575)."}, "notes": ["These values belong to the calculated collinear order, which may well not be the real one, and another order would have others.", "A mean splitting is over a k-mesh with points where symmetry allows no splitting, which in our tests made it typically 5% too low, and can hide most of a small one.", "The remaining notes are on the crystal's structure and ground state.", "In our tests on five chlorides and bromides, the gap in r²SCAN with a U was up to 1.5 eV too narrow. We have tested no fluoride, whose gap may be several eV too narrow.", "r²SCAN+U can choose the wrong magnetic order, or give one to a crystal that really has none."], "structure": {"cell": {"a": 7.486, "b": 10.544, "c": 7.804}, "sites": [["Ag", "4a", 0, 0, 0], ["Ag", "4c", 0.25, 0.25, 0.25], ["Co", "4d", 0.25, 0.25, 0.75], ["Sc", "4b", 0, 0, 0.5], ["F", "4e", 0, 0.25, 0.8369], ["F", "8h", 0, 0.0941, 0.271], ["F", "16j", 0.1982, 0.1186, 0.5646]], "relaxed_in": "r²SCAN+U (U = 2.3 eV on Co)", "starting_structure": "a calculated one from the Materials Cloud three-dimensional crystals database, as copied in the data set Massive Atomic Diversity"}, "values": {"is_altermagnet": true, "largest_spin_moment_within_a_sphere_μB": 2.62, "wave_type": "d", "mean_splitting_in_the_top_1_eV_of_filled_states_eV": 0.01, "mean_splitting_in_the_bottom_1_eV_of_empty_states_eV": 0.0, "largest_splitting_in_those_filled_states_eV": 0.083, "is_clearly_below_other_sorts_of_order": false, "best_other_order_less_best_altermagnet_meV_per_magnetic_atom": 0.0}, "ground_state": {"method": "r²SCAN+U", "program": "dft", "energy_above_hull_meV_per_atom": 19, "magnetic_order": "antiferromagnetic"}, "notes_on_the_results": {"notes": ["In the calculated order, spins are opposed in all of the Co–Co pairs at 3.74 Å. The real crystal's pattern can be another.", "It is an altermagnet, of d-wave type. No translation or inversion takes one spin's atoms to the other's, but a twofold rotation does. So the two spins' bands are split, with a sign that changes across two surfaces through Γ. Of the orders that were searched, the best that isn't an altermagnet lies within 0.5 meV per Co of it, which is too close to rank. That compares the best order of each sort on the structure and k-points of the search's rougher runs, and so leaves out what each gains by relaxing. Some planes of its magnetic atoms lie 6.3 Å apart, and with the spins reversed in every other period across those it would be no altermagnet. With no atom moved, that order lies within 0.5 meV per Co of it, which is too close to rank. The energy that is given for the best other order counts that one too.", "The splittings leave out spin–orbit coupling, and are between each band and the same band of the other spin at its k-point. The largest splitting found in the top 1 eV of the filled states is 0.083 eV, between −0.16 and −0.08 eV from the valence top, at the zone-boundary point k = (0.5, 0, 0.5). Bands are paired in order of energy, which understates a splitting where they cross. Here k is in the reciprocal axes of the conventional cell."]}, "run_times": {"this_property": ["r²SCAN+U single point, 2 runs (spin-polarised): 10 s (22 atoms, 48 k-points) and 33 s (44 atoms, 24 k-points) on 16 vCPUs (AMD EPYC)."]}}